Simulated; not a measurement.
{"formula": "Sr3Pt8Ge", "space_group": "R3m", "property": "relaxed structure and formation energy", "method": {"name": "r²SCAN", "program": "our DFT code", "known_error": "On alloys and other crystals with few anions or none in our tests, it missed measured formation enthalpies by 0.05 eV per atom and volumes by 1.5% on average. Its competing phases and elements may have used any of our builds. Put on one zero, their energies agreed within 0.13 meV per atom in nine of ten, but about one magnetic run in fifty ended in another state."}, "notes": ["A learned potential took the relaxation's first steps, and DFT finished it. No distortion of lower symmetry was looked for, except any that an order of spins or orbitals brings, so the crystal may be unstable against one.", "The values with spin–orbit coupling rest on a further run, with no atom moved. All the others leave it out. In our tests on six compounds, our DFT code and VASP differed by 0.01 eV per atom on average in the coupling's effect on the formation energy.", "The hull is built from a list of measured and predicted phases of these elements, in the same method. Most of those were relaxed by a learned potential and then loosely by DFT, which in a few left the potential's cell as it was.", "In our tests the cohesive energies of 22 transition metals missed by 0.4 eV per atom on average, and a compound carries its elements' errors in proportion.", "The states at the Fermi level are averaged over about 0.1 eV.", "A label such as Sr1 counts that element's sites, in the structure's order.", "The formation energy is relative to fcc Sr (ferromagnetic in r²SCAN, unlike the real metal; the moments lower that metal by about 8 meV per Sr atom), fcc Pt and diamond Ge.", "Our list of phases has no other structure of this formula, so none was compared."], "values": {"formation_energy_eV_per_atom": -0.753, "energy_above_hull_meV_per_atom": 88, "cohesive_energy_eV_per_atom": 5.31, "band_gap_eV": 0.0, "states_at_fermi_level_per_eV_per_atom": 0.56, "unenhanced_sommerfeld_coefficient_mJ_per_K2_per_mol_of_atoms": 1.32, "density_g_per_cm3": 13.3, "volume_Å3_per_atom": 19.73, "magnetic_order": "none", "formation_energy_with_spin_orbit_eV_per_atom": -0.716, "band_gap_with_spin_orbit_eV": 0.0, "states_at_fermi_level_with_spin_orbit_per_eV_per_atom": 0.55, "dimensions_of_bonding": 3, "is_polar": true, "nearest_neighbours_Å": {"Pt–Ge": 2.5, "Pt–Pt": 2.7, "Sr–Pt": 3.05}, "neighbours": {"Sr1": "12 Pt (3 at 3.08, 3 at 3.23 and 6 at 3.33 Å), 3 Ge at 3.19 Å and 1 Sr at 3.53 Å", "Sr2": "12 Pt (3 at 3.20, 6 at 3.23 and 3 at 3.24 Å) and 4 Sr (3 at 3.52 and 1 at 3.53 Å)", "Sr3": "12 Pt (6 at 3.05, 3 at 3.32 and 3 at 3.52 Å), 3 Sr at 3.52 Å and 1 Ge at 3.88 Å", "Pt1": "6 Pt (3 at 2.70 and 3 at 2.79 Å), 3 Ge at 3.22 Å and 3 Sr at 3.23 Å", "Pt2": "6 Pt (3 at 2.73 and 3 at 2.76 Å) and 6 Sr (3 at 3.24 and 3 at 3.32 Å) [icosahedron]", "Pt3": "1 Ge at 2.50 Å, 6 Pt at 2.71 to 2.82 Å and 5 Sr (2 at 3.23, 2 at 3.33 and 1 at 3.52 Å)", "Pt4": "6 Pt at 2.70 to 2.77 Å and 4 Sr (2 at 3.05, 1 at 3.08 and 1 at 3.20 Å)", "Ge": "6 Pt (3 at 2.50 and 3 at 3.22 Å) and 4 Sr (3 at 3.19 and 1 at 3.88 Å) [6 more Pt at 3.79 Å]"}, "lowest_mixture_of_other_formulas": [{"formula": "SrPt3Ge", "space_group": "Cmcm", "share_of_atoms": 0.417, "formation_energy_eV_per_atom": -0.825, "structure_is_by_analogy": true}, {"formula": "SrPt3", "space_group": "R-3m", "share_of_atoms": 0.333, "formation_energy_eV_per_atom": -0.782, "structure_is_from": "OQMD"}, {"formula": "SrPt2", "space_group": "Fd-3m", "share_of_atoms": 0.25, "formation_energy_eV_per_atom": -0.946, "structure_is_from": "the Materials Project"}], "energy_above_that_mixture_meV_per_atom": 88}, "structure": {"cell": {"a": 5.53, "c": 26.819}, "sites": [["Sr", "3a", 0, 0, 0], ["Sr", "3a", 0, 0, 0.1317], ["Sr", "3a", 0, 0, 0.5202], ["Pt", "3a", 0, 0, 0.3163], ["Pt", "3a", 0, 0, 0.8192], ["Pt", "9b", 0.1635, 0.8365, 0.4025], ["Pt", "9b", 0.1669, 0.8331, 0.9017], ["Ge", "3a", 0, 0, 0.665]], "relaxed_in": "r²SCAN", "before_relaxation": {"source": "a calculated one from the Alexandria database", "space_group": "R3m", "cell": {"a": 5.585, "c": 26.887}, "sites": [["Sr", "3a", 0, 0, 0], ["Sr", "3a", 0, 0, 0.131], ["Sr", "3a", 0, 0, 0.5193], ["Pt", "3a", 0, 0, 0.3159], ["Pt", "3a", 0, 0, 0.8183], ["Pt", "9b", 0.1639, 0.8361, 0.4014], ["Pt", "9b", 0.1668, 0.8332, 0.9012], ["Ge", "3a", 0, 0, 0.662]]}}, "notes_on_the_results": {"notes": ["No lower state came from starting with parallel spins."]}, "run_times": {"relaxation_and_ground_state": ["The learned potential PET-MAD, first guess at the structure, which DFT may not use (12 atoms): 14 s on 4 vCPUs (Intel Xeon).", "Our DFT code, r²SCAN single point, 5 runs (12 atoms): from 19 s (196 k-points, light settings) to 55 s (196 k-points, spin-polarised, light settings) on 4 vCPUs (Intel Xeon), summing to 3.1 min.", "Our DFT code, r²SCAN relaxation, 2 runs (12 atoms, 5 steps): 9 s (196 k-points) and 12 s (392 k-points) on 16 vCPUs (AMD EPYC).", "Our DFT code, r²SCAN single point with band energies (12 atoms, 196 k-points, bands at 98 k-points): 11 s on 16 vCPUs (AMD EPYC).", "Our DFT code, r²SCAN single point with density of states (12 atoms, 108 k-points, 864-point k-mesh for the density of states): 9 s on 16 vCPUs (AMD EPYC).", "Our DFT code, r²SCAN+SOC single point with density of states (12 atoms, 108 k-points, 864-point k-mesh for the density of states): 30 s on 16 vCPUs (AMD EPYC).", "Together these used 32 vCPU-minutes."]}}